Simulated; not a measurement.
{"formula": "CaSc2MoO6", "space_group": "P1", "property": "magnetic ordering temperature, exchange couplings and magnons", "method": {"name": "r²SCAN+U (U = 2.7 eV on Mo) fit to collinear orders' energies, with a classical Monte Carlo", "program": "The DFT code and UppASD 6.0.2", "known_error": "On oxides and fluorides with a U it was mostly too low, and came within a quarter of the measured ordering temperature for 7 of 9 in our first test but only 1 of 11 in a second, where it gave 0.1 to 2 times the measured one, and it was far too high for a ferromagnetic iodide."}, "notes": ["The couplings are from the energies of collinear orders, with the relaxed crystal held. 28 runs were made, in cells of up to 40 atoms. The k-meshes have 18 to 60 points.", "The magnons are from linear spin-wave theory without anisotropy.", "The Curie–Weiss temperature is much rougher than an ordering temperature, and can have the wrong sign where couplings compete.", "A coupling's neighbours are the number of such pairs that an atom of its first site has, on average.", "With the same couplings, quantum spins S would have mean-field and Curie–Weiss temperatures (S + 1)/S times as large as these classical ones.", "With a U the couplings and magnons may still be too strong. Classical spins order too low, which can hide that in the temperature.", "The remaining notes are on the crystal's structure and ground state.", "The gap in r²SCAN+U may be too narrow, but a U on Mo or W can also open a gap in a crystal that is really a metal.", "r²SCAN+U can choose the wrong magnetic order, or give one to a crystal that really has none."], "structure": {"cell": {"a": 5.402, "b": 5.411, "c": 5.706, "alpha": 90.46, "beta": 117.46, "gamma": 119.41}, "sites": [["Ca", "1a", 0, 0, 0], ["Sc", "1a", 0.5546, 0.2761, 0.827], ["Sc", "1a", 0.5669, 0.7886, 0.3512], ["Mo", "1a", 0.9635, 0.4772, 0.444], ["O", "1a", 0.0735, 0.4322, 0.1578], ["O", "1a", 0.0816, 0.2066, 0.6329], ["O", "1a", 0.4554, 0.8895, 0.6401], ["O", "1a", 0.5085, 0.0829, 0.1515], ["O", "1a", 0.7372, 0.6491, 0.1602], ["O", "1a", 0.7655, 0.5666, 0.6336]], "relaxed_in": "r²SCAN+U (U = 2.7 eV on Mo)", "starting_structure": "a calculated one from the Alexandria database"}, "values": {"neel_temperature_K": 8.0, "mean_field_temperature_K": 10, "curie_weiss_temperature_K": -4.6, "model_keeps_the_order": true, "magnon_bandwidth_meV": 3.1, "fastest_magnon_speed_km_per_s": 1.3, "slowest_magnon_speed_km_per_s": 0.9, "mean_spins_with_what_they_induce_μB": {"Mo": 2.0}, "chief_couplings": [{"pair": "Mo–Mo", "distance_Å": 5.41, "neighbours": 2, "spins": "opposed", "J_meV": -0.51}, {"pair": "Mo–Mo", "distance_Å": 5.41, "neighbours": 2, "spins": "parallel", "J_meV": 0.15}, {"pair": "Mo–Mo", "distance_Å": 5.45, "neighbours": 2, "spins": "opposed", "J_meV": -0.05}, {"pair": "Mo–Mo", "distance_Å": 5.71, "neighbours": 2, "spins": "parallel", "J_meV": 0.18}, {"pair": "Mo–Mo", "distance_Å": 5.77, "neighbours": 2, "spins": "opposed", "J_meV": -0.35}, {"pair": "Mo–Mo", "distance_Å": 5.77, "neighbours": 2, "spins": "opposed", "J_meV": -0.06}, {"pair": "Mo–Mo", "distance_Å": 7.83, "neighbours": 2, "spins": "parallel", "J_meV": 0.03}, {"pair": "Mo–Mo", "distance_Å": 7.89, "neighbours": 2, "spins": "parallel", "J_meV": 0.04}, {"pair": "Mo–Mo", "distance_Å": 7.99, "neighbours": 2, "spins": "parallel", "J_meV": -0.03}]}, "ground_state": {"method": "r²SCAN+U", "program": "dft", "energy_above_hull_meV_per_atom": 74, "magnetic_order": "antiferromagnetic"}, "notes_on_the_results": {"notes": ["They are fitted to E = −Σ J e·e over pairs of unit vectors, so a positive J favours parallel spins. There are 10 couplings, out to 9.3 Å, which take in those of longer bonds. Of the couplings, 1 is too small to tell from none, and taken as none. The fit misses the energies by 0.00 meV per spin, where those energies span 2.4 meV per spin.", "All of one atom's couplings add up to: Mo +2.68 meV. In such a sum each counts as positive where it favours this order. In the model, parallel spins lie 1.9 meV per spin above this order, with the structure held.", "In the model this order is stable against every small turn, so no spiral, canting or other order lies lower."]}, "run_times": {"this_property": ["r²SCAN+U single point, 28 runs (spin-polarised): from 12 s (20 atoms, 36 k-points) to 47 s (40 atoms, 24 k-points) on 16 vCPUs (AMD EPYC), summing to 13 min.", "UppASD, classical Heisenberg Monte Carlo temperature scan with the model's ground state and spin waves (2 spins and 18 couplings per cell, supercells of some thousands of spins): 16 s on 16 vCPUs (Intel Xeon).", "Together these used 3.4 vCPU-hours."]}}